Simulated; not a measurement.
{"formula": "Cu3Co4O12", "space_group": "Im-3", "property": "band gap", "method": {"name": "HSE06, without phonons or spin–orbit coupling", "program": "The DFT code, with its own PAW data", "known_error": "We have no test on such magnets, and in our tests on 44 magnetic insulators of 3d metals HSE06 missed the measured gap by 0.7 eV on average."}, "notes": ["If this gap lies between the filled and the empty d levels of Co, HSE06 may overstate it, since in pyrite it sets such levels over 1 eV farther apart than GW does (Zhang and Jiang, 2021, Front. Chem. 9, 747972).", "HSE06 can hold up moments and open a false gap in a compound that is really a metal, as many with one d electron or a mixed valence are.", "The remaining notes are on the crystal's structure and ground state.", "r²SCAN binds monovalent Cu in oxides too weakly against divalent Cu and the metal, by about 0.1 eV for each Cu atom in our test against measurement. So it makes Cu₂O unstable against CuO and Cu, though the real one is stable.", "r²SCAN+U can choose the wrong magnetic order, or give one to a crystal that really has none."], "caution": "The crystal's structure or ground state is in some doubt; see the notes after the results.", "structure": {"cell": {"a": 7.007}, "sites": [["Cu", "6b", 0, 0.5, 0.5], ["Co", "8c", 0.25, 0.25, 0.25], ["O", "24g", 0, 0.1802, 0.3143]], "relaxed_in": "r²SCAN+U (U = 2.3 eV on Co)", "starting_structure": "a calculated one from the Materials Project"}, "values": {"band_gap_eV": 0.6, "gap_type": "between opposite spins", "least_direct_gap_eV": null, "sizes_of_the_largest_moments_within_atomic_spheres_μB": {"Co": 0.94}}, "ground_state": {"method": "r²SCAN+U", "program": "dft", "energy_above_hull_meV_per_atom": 146, "band_gap_eV": 0.0, "magnetic_order": "ferromagnetic"}, "notes_on_the_results": {"notes": ["The valence top is in the minority spin, and the conduction bottom in the other.", "By itself the majority spin has a gap of 0.95 eV, and the minority spin one of 1.16.", "The band edges were sought over the whole zone, but the least direct gap wasn't.", "HSE06's state is the lowest that the DFT code found in a search among other orbitals, spin states and valences, in the ground state's cell and magnetic order.", "It lies 25 meV per atom below the state that HSE06 reaches without a search, which has no gap.", "Atoms of Co whose moments are alike in size in r²SCAN+U, at about 0.22 μB, have from 0.01 to 0.94 μB in it.", "Its electrons have less symmetry than the structure, which wasn't relaxed in that state.", "A distortion would probably widen the gap.", "The DFT code warns that a still lower state of the electrons may exist.", "The search can miss a lower state, and doesn't try orders of the charges or orbitals that need a larger cell.", "The gap is from a k-mesh of 125 points, and changes by under 1% on one of 343.", "The structure was relaxed as a metal's, since r²SCAN+U leaves it no gap.", "The remaining notes are on the crystal's structure and ground state.", "The crystal's relaxation began in space group C2/m with 19 atoms in the primitive cell, and ended within 0.03 Å of the higher symmetry of space group Im-3.", "One compound that might be among its lowest competing phases, Cu₅Co₁₉O₃₂ (structure by analogy, space group R3m, with 56 atoms in its primitive cell), went uncalculated, so the energy above the hull may be too low.", "The Co ions lie on a symmetry axis and, by a rough count from the net moment, may have their d level partly filled. Uniform strains that split it led to no clearly lower state, but no run started from a Jahn–Teller distortion that alternates from ion to ion. So r²SCAN+U could have missed a gap that needs such a distortion, or an order of the orbitals or charges.", "The crystal comes out as a metal with its U, which suits insulators: a U favours moments, and an order of charges or orbitals that would open a gap can be missed."]}, "run_times": {"this_property": ["HSE06 single point (19 atoms, 5×5×5 k-mesh, spin-polarised): 74 s on 16 vCPUs (Intel Xeon).", "HSE06 search for a lower state of the electrons (19 atoms, 5×5×5 k-mesh, spin-polarised): 82 min on 16 vCPUs (Intel Xeon).", "HSE06 single point with a search for the band edges (19 atoms, 5×5×5 k-mesh, spin-polarised): 3.3 min on 16 vCPUs (Intel Xeon).", "HSE06 single point with a search for the band edges, on a denser k-mesh (19 atoms, 7×7×7 k-mesh, spin-polarised): 9.5 min on 16 vCPUs (Intel Xeon).", "Together these used 26 vCPU-hours."]}}